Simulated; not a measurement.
{"formula": "AgCl", "space_group": "Fm-3m", "property": "relaxed structure and ground state", "method": {"name": "PBE0", "program": "dft", "in_general": "The crystal is relaxed with density functional theory in a plane-wave PAW code, using PBE0, a hybrid functional with a quarter of exact exchange, with spin. DFT starts from a learned potential's guess (PET-MAD or PET-OMat) where that lies near the starting structure, and from the starting structure too where the guess goes far. A few collinear magnetic orders are tried wherever a moment survives, and the relaxation keeps the starting symmetry unless such an order lowers it. All this is at 0 K, for perfectly ordered crystals, without zero-point energy, spin–orbit coupling, a Hubbard U or long-range dispersion forces. Here r²SCAN relaxes each crystal first and searches its magnetic orders. PBE0 then relaxes it again on a coarser k-mesh, and its energy is corrected to the usual mesh by the change that r²SCAN shows between the two. In HSE06, where we tested it, that leaves an error of about 2 meV per atom in an insulator, and up to 20 in a metal. Where both functionals give a crystal no moments and a gap of over 0.15 eV, and r²SCAN shows that the coarser mesh displaces its structure, that is corrected in the same way."}, "structure": {"cell": {"a": 5.601}, "sites": [["Ag", "4a", 0, 0, 0], ["Cl", "4b", 0.5, 0.5, 0.5]], "relaxed_in": "PBE0", "starting_structure": "a measured one from the Crystallography Open Database", "before_relaxation": {"space_group": "Fm-3m", "cell": {"a": 5.546}, "sites": [["Ag", "4a", 0, 0, 0], ["Cl", "4b", 0.5, 0.5, 0.5]]}}, "values": {"volume_Å3_per_atom": 21.96, "density_g_per_cm3": 5.42, "formation_energy_eV_per_atom": -0.608, "band_gap_eV": 3.12, "least_direct_gap_eV": 5.14, "magnetic_order": "none"}, "measured": ["Measured at an unlisted temperature: a = 5.546 Å (Hull and Keen, Physical Review B, 1999; COD 9011666). The relaxed volume is 3.0% larger."], "notes_on_the_results": {"notes": ["Relaxed AgCl: space group Fm-3m, 2 atoms in the primitive cell, 21.96 Å³ per atom, 5.42 g/cm³", "Neighbours: Ag has 6 Cl at 2.80 Å [AgCl₆ octahedron]. Cl has 6 Ag at 2.80 Å. The shortest Ag–Ag distance is 3.96 Å.", "Formation energy: −0.608 eV per atom, from fcc Ag (space group Fm-3m) and Cl₂ molecules.", "Magnetism: no moments.", "r²SCAN had relaxed the crystal to 21.32 Å³ per atom.", "Band gap (PBE0): 3.12 eV, indirect, from L to Γ. The least direct gap is 5.14 eV, at a point near k = (0.1, 0.1, 0). On this structure r²SCAN's gap is 1.48 eV, and its least direct gap is 3.47 eV. Here k is in the reciprocal axes of the conventional cell."]}, "run_times": {"this_calculation": ["r²SCAN single point, 4 runs (2 atoms): from 2 s (6×6×6 k-mesh, spin-polarised) to 3 s (5×5×5 k-mesh) on 4 vCPUs (Intel Xeon), summing to 10 s.", "r²SCAN relaxation (2 atoms, 6×6×6 k-mesh, 4 steps): 1 s on 4 vCPUs (AMD EPYC 9R45).", "PBE0 relaxation (2 atoms, 5×5×5 k-mesh, 3 steps): 23 s on 16 vCPUs (Intel Xeon).", "r²SCAN single point with band energies, 6 runs (2 atoms, 6×6×6 k-mesh): from 1 s (bands at 11 k-points) to 5 s (bands at 15 k-points) on 4 vCPUs (Intel Xeon), summing to 18 s.", "PBE0 single point with band energies (2 atoms, 7×7×7 k-mesh, bands at 2 k-points): 78 s on 16 vCPUs (Intel Xeon).", "Together these used 29 vCPU-minutes."]}}